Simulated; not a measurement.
{"formula": "Y2Au4Zn5", "space_group": "Fmmm", "property": "orbital make-up of the electronic states", "method": {"name": "r²SCAN, with Löwdin's projections of the states", "program": "our DFT code", "known_error": "In our tests on 61 crystals, our DFT code and VASP agreed within 0.05 eV on a centre and 1 point on a share nine times in ten, but another choice of orbitals often changes a share by 10 to 60% of itself, and typically moves a centre by 0.1 eV, or by 0.3 for an early metal's d and 0.7 for a metal's p."}, "notes": ["Our DFT code projects the states on free atoms' orbitals, made orthogonal by Löwdin's method, and our own script averages over energy, so counts and shares are approximate.", "A shell's centre is the mean energy of the middle 80% of its filled states, over all its element's atoms, and its marks are the means around their 10% and 90% points. Its count includes its share of the bonds, so a formally empty shell has one too.", "In our tests against measurement (in arXiv:1505.05245 and arXiv:2007.11150), r²SCAN put the d states of Zn and Cd 1.6 to 3.2 eV too high.", "Energies are from the Fermi level, and states are counted down to −12 eV, or −17 for Y 4d and Zn 3d. A shell may have gaps between its marks, so its centre is a mean and needn't be a level. Weight in a distant band can pull a mark far out, and the centre too.", "Densities of states are of both spins, and are converged to about 5%, except beside narrow peaks and in dips. Those at the Fermi level are averaged over about 0.1 eV, so beside a steep edge they take in its tail.", "The d shell of Y is wide enough to take in part of the neighbours' states, so its weight in the filled states and at the Fermi level can be too high.", "These states are calculated without spin–orbit coupling, which would split Au 5d."], "caution": "Some of these results are doubtful; see the notes after them.", "structure": {"cell": {"a": 5.319, "b": 9.046, "c": 17.207}, "sites": [["Y", "8i", 0, 0, 0.375], ["Au", "16m", 0, 0.1607, 0.13], ["Zn", "4a", 0, 0, 0], ["Zn", "8e", 0.25, 0.25, 0], ["Zn", "8f", 0.25, 0.25, 0.25]], "relaxed_in": "r²SCAN", "starting_structure": "a calculated one from the Alexandria database"}, "values": {"filled_shells": {"Y 4d": {"electrons_per_atom": 2.4, "centre_eV": -2.55, "lower_mark_eV": -6.8, "upper_mark_eV": -0.3}, "Au 5d": {"electrons_per_atom": 9.7, "centre_eV": -5.17, "lower_mark_eV": -6.8, "upper_mark_eV": -3.9}, "Zn 3d": {"electrons_per_atom": 10.0, "centre_eV": -7.6, "lower_mark_eV": -8.1, "upper_mark_eV": -6.7}}, "states_at_the_fermi_level_per_eV_per_atom": 0.27, "mean_states_per_eV_per_atom_in_ranges_from_the_fermi_level": {"−1.5 to 0 eV": 0.38, "−0.3 to 0 eV": 0.33, "0 to 0.3 eV": 0.24, "0 to 1.5 eV": 0.31}, "shares_at_the_fermi_level_percent": {"Y 4d": 45, "Au 5d": 5, "Zn 3d": 1, "the rest": 49}, "states_at_the_fermi_level_per_eV_per_atom_of_its_element": {"Y 4d": 0.66, "Au 5d": 0.036, "Zn 3d": 0.005}}, "ground_state": {"method": "r²SCAN", "program": "our DFT code", "energy_above_hull_meV_per_atom": 24, "magnetic_order": "none"}, "notes_on_the_results": {"notes": ["Within 1.5 eV of the Fermi level the density of states, per eV and atom and averaged over about 0.1 eV, is highest (0.51) at −0.45 eV. It stays above half of that from −1.58 to +0.03 eV, which reaches beyond those 1.5 eV. Within 1.5 eV of the Fermi level it is lowest (0.23) at +0.15 eV.", "The rest of the states lies in shells that aren't named, such as most elements' outer s, or in no orbital, as between the atoms. At the Fermi level it is so large that the named shells are a poor description. Most metals' empty p shells aren't projected on, so their neighbours' counts and shares take in part of that weight."]}, "run_times": {"this_property": ["Our DFT code, r²SCAN single point with density of states (11 atoms, 8×8×8 k-mesh, 15×15×15 k-mesh for the density of states): 51 s on 16 vCPUs (AMD EPYC)."]}}